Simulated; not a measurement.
{"material": "amorphous Nb₂Ti₂O₉ on InGaAs₂", "family": "amorphous insulators on silicon, germanium and other cubic channels", "design": {"channel": "InGaAs2", "host": "Ti", "guest": "Nb", "share": 0.5, "nitrogen": 0}, "what": "one periodic stack of amorphous Nb₂Ti₂O₉ and InGaAs₂(001), with two interfaces", "formula": "Ga24In24Nb22Ti22As40O111", "method": "A stack is periodic, with two abrupt interfaces on InGaAs₂(001), and has no native oxide, interlayer, hydrogen or fixed charge. Both of the channel's faces end in Ga and In. The insulator has just enough extra anions to take the electrons of the faces' cut bonds. The channel is an unstrained, ordered cell of eight atoms, and not a random alloy. The insulator was melted and quenched between the faces by the learned potential PET-MAD, with every mass set to 25 u, under restraints that keep the channel whole, its back bonds free of anions, the anions apart and the film unpolarised. Then r²SCAN relaxed it for up to about eight steps at one k-point, with the channel's inner planes held, and lined up the two sides by the potentials at their atoms. The insulator's edges are medians over 6 cells of the glass alone, which PET-MAD quenched and r²SCAN relaxed. They are from PBE0 with 1/ε∞ of exact exchange, in one snapshot of PET-MAD's zero-point and 300 K vibrations. The channel's edges are HSE06's at r²SCAN's lattice, with the valence edge raised as spin–orbit coupling raises r²SCAN's. The code is our DFT code, but for the channel's lattice and spin–orbit shift and the glass's ε∞, which are VASP's.", "check_against_measurements": {"summary": "This method failed its check, against internal photoemission from one group on 12 channels and photoemission from seven groups on silicon. Between channels, a change in the insulator's conduction edge over the channel's valence edge was 0.68 eV off (root mean square), where 0.5 was allowed and predicting no change gives 0.70. A change of insulator was 0.69 eV off for electrons, against 0.64, and 0.87 for holes, against 0.92. Without silica, both were about twice as far off as predicting no change. Against internal photoemission, the conduction edges of insulators other than silica lay 0.5 eV too low on silicon, on average, and 0.5 eV too high on germanium. Barriers for holes were 0.7 eV too high on average, and Al₂O₃'s and HfO₂'s on silicon 0.9 to 2.3 eV too high. Nine of the alloy channels weren't compared, SiGe among them. The channel's gap, which the barrier for electrons subtracts, is unchecked, as are the density, the permittivity and the bonds.", "properties": {}}, "caveats": ["The potential feels no long-range field, and it sets where the ions near the interface end up, and so the interface's dipole. Melting eight pairs again in r²SCAN moved their mean barriers by up to 0.7 eV, and the standard errors leave that out.", "A stack has a gap if r²SCAN gives it over 0.3 eV at its one k-point. The others are averaged in, and the mean is unsound if they are the majority.", "By our own rule, a cell is partly crystallised if its cations' strongest Bragg peak is over half a perfect crystal's. Glassy ones have 0.15 to 0.4 of it, and some lie between.", "The hybrid's gaps of these glasses can miss those of real films by about 2 eV either way. Silica's is 9.9 eV against a measured 8.9 (Afanas'ev and Stesmans, 2000)."], "this_stack": {"electron_barrier_ev": 1.362, "hole_barrier_ev": 3.278, "r2scan_gap_at_one_k_point_ev": 1.232}, "mean_of_all_stacks": {"electron_barrier_ev": 1.49, "hole_barrier_ev": 3.151, "percent_with_a_gap": 100.0}, "partly_crystallised": false, "strongest_bragg_peak_of_the_cations": 0.206, "mean_atom_of_the_channel_faces": {"bonds_to_insulator_anions": 2.188, "bonds_to_insulator_cations": 0.125, "bonds_along_the_face": 0.0, "share_with_under_four_bonds": 0.0}, "largest_force_left_ev_angstrom": 0.108, "quench_ps": 13.8, "structure_from_learned_potential": {"lattice_angstrom": [[11.782, 0.0, 0.0], [0.0, 11.782, 0.0], [0.0, 0.0, 35.231]], "sites_fractional": [["Ga", 0.9877, 0.9763, 0.4078], ["In", 0.2625, 0.2828, 0.421], ["Ga", 0.0316, 0.5576, 0.4123], ["In", 0.2947, 0.7454, 0.4329], ["Ga", 0.4747, 0.9737, 0.4183], ["In", 0.7755, 0.258, 0.4284], ["Ga", 0.4945, 0.4771, 0.4117], ["In", 0.7433, 0.7783, 0.415], ["As", 0.1144, 0.3889, 0.3774], ["As", 0.3789, 0.1318, 0.3808], ["As", 0.1294, 0.8595, 0.3775], ["As", 0.3896, 0.6257, 0.3765], ["As", 0.6266, 0.356, 0.3779], ["As", 0.8856, 0.133, 0.3773], ["As", 0.6014, 0.8795, 0.3714], ["As", 0.8784, 0.6412, 0.376], ["Ga", 0.0016, 0.2551, 0.3349], ["In", 0.247, 0.0013, 0.3368], ["Ga", 0.0052, 0.7573, 0.334], ["In", 0.2532, 0.5048, 0.3343], ["Ga", 0.5001, 0.2447, 0.3357], ["In", 0.7503, 0.0043, 0.3349], ["Ga", 0.4982, 0.7464, 0.3327], ["In", 0.7489, 0.498, 0.3362], ["As", 0.1151, 0.125, 0.2926], ["As", 0.385, 0.375, 0.2926], ["As", 0.1151, 0.625, 0.2926], ["As", 0.385, 0.875, 0.2926], ["As", 0.6151, 0.125, 0.2926], ["As", 0.885, 0.375, 0.2926], ["As", 0.6151, 0.625, 0.2926], ["As", 0.885, 0.875, 0.2926], ["Ga", 0.0, 0.0, 0.2508], ["In", 0.25, 0.25, 0.2508], ["Ga", 0.0, 0.5, 0.2508], ["In", 0.25, 0.75, 0.2508], ["Ga", 0.5, 0.0, 0.2508], ["In", 0.75, 0.25, 0.2508], ["Ga", 0.5, 0.5, 0.2508], ["In", 0.75, 0.75, 0.2508], ["As", 0.1151, 0.375, 0.209], ["As", 0.385, 0.125, 0.209], ["As", 0.1151, 0.875, 0.209], ["As", 0.385, 0.625, 0.209], ["As", 0.6151, 0.375, 0.209], ["As", 0.885, 0.125, 0.209], ["As", 0.6151, 0.875, 0.209], ["As", 0.885, 0.625, 0.209], ["Ga", 0.0, 0.25, 0.1672], ["In", 0.25, 0.0, 0.1672], ["Ga", 0.0, 0.75, 0.1672], ["In", 0.25, 0.5, 0.1672], ["Ga", 0.5, 0.25, 0.1672], ["In", 0.75, 0.0, 0.1672], ["Ga", 0.5, 0.75, 0.1672], ["In", 0.75, 0.5, 0.1672], ["As", 0.1151, 0.125, 0.1254], ["As", 0.385, 0.375, 0.1254], ["As", 0.1151, 0.625, 0.1254], ["As", 0.385, 0.875, 0.1254], ["As", 0.6151, 0.125, 0.1254], ["As", 0.885, 0.375, 0.1254], ["As", 0.6151, 0.625, 0.1254], ["As", 0.885, 0.875, 0.1254], ["Ga", 0.9953, 0.0066, 0.0851], ["In", 0.2457, 0.2576, 0.0833], ["Ga", 0.9946, 0.5039, 0.0823], ["In", 0.2469, 0.7538, 0.0831], ["Ga", 0.4985, 0.9991, 0.0838], ["In", 0.7446, 0.2567, 0.086], ["Ga", 0.4917, 0.508, 0.0833], ["In", 0.7464, 0.7472, 0.08], ["As", 0.1158, 0.3893, 0.0395], ["As", 0.3781, 0.1221, 0.0444], ["As", 0.1173, 0.8918, 0.0455], ["As", 0.3695, 0.6274, 0.037], ["As", 0.6151, 0.3862, 0.0456], ["As", 0.8767, 0.1328, 0.0456], ["As", 0.6011, 0.8753, 0.0372], ["As", 0.8834, 0.6243, 0.0352], ["Ga", 0.0093, 0.2436, 0.0047], ["In", 0.2359, 0.0229, 0.9973], ["Ga", 0.0006, 0.7793, 0.002], ["In", 0.2, 0.5498, 0.9913], ["Ga", 0.5131, 0.2387, 0.0112], ["In", 0.7649, 0.9852, 0.0036], ["Ga", 0.4513, 0.7788, 0.9962], ["In", 0.7491, 0.4789, 0.9955], ["Ti", 0.5067, 0.2062, 0.8772], ["Ti", 0.6181, 0.9906, 0.6914], ["Nb", 0.9727, 0.6841, 0.5928], ["O", 0.3961, 0.3021, 0.7516], ["O", 0.3278, 0.5118, 0.7863], ["O", 0.7905, 0.9418, 0.5911], ["O", 0.5833, 0.0246, 0.4503], ["O", 0.3215, 0.7847, 0.6512], ["O", 0.9884, 0.1276, 0.9129], ["O", 0.364, 0.8966, 0.4409], ["O", 0.8705, 0.8766, 0.6969], ["Nb", 0.6964, 0.182, 0.9382], ["Nb", 0.3, 0.3077, 0.7028], ["O", 0.9683, 0.3216, 0.6171], ["Nb", 0.3809, 0.3813, 0.9338], ["Ti", 0.1969, 0.8603, 0.6233], ["O", 0.7227, 0.3408, 0.6489], ["O", 0.2389, 0.2605, 0.6529], ["O", 0.8804, 0.4458, 0.903], ["O", 0.7469, 0.3286, 0.9609], ["Ti", 0.4225, 0.5001, 0.5787], ["O", 0.273, 0.8876, 0.8977], ["O", 0.0858, 0.866, 0.6719], ["Nb", 0.2783, 0.599, 0.7466], ["O", 0.5837, 0.3154, 0.9109], ["Nb", 0.5932, 0.6138, 0.8291], ["O", 0.7836, 0.0074, 0.4987], ["O", 0.7851, 0.2086, 0.5978], ["O", 0.7983, 0.2535, 0.8959], ["O", 0.2134, 0.7422, 0.4999], ["O", 0.6012, 0.5317, 0.4454], ["O", 0.6799, 0.2265, 0.475], ["O", 0.6949, 0.5394, 0.9434], ["O", 0.4709, 0.0405, 0.6803], ["O", 0.3142, 0.8556, 0.9788], ["Nb", 0.8259, 0.1918, 0.6517], ["O", 0.1466, 0.4761, 0.6442], ["Nb", 0.8612, 0.7311, 0.809], ["O", 0.1844, 0.113, 0.8586], ["Ti", 0.6974, 0.5871, 0.5695], ["O", 0.2819, 0.0885, 0.9442], ["O", 0.9176, 0.1815, 0.5448], ["O", 0.4369, 0.2775, 0.6737], ["Ti", 0.8517, 0.7096, 0.6925], ["O", 0.6458, 0.7127, 0.5941], ["Nb", 0.9289, 0.9182, 0.4846], ["Ti", 0.0872, 0.6559, 0.4884], ["Ti", 0.2151, 0.8078, 0.9412], ["O", 0.6645, 0.5011, 0.8637], ["Nb", 0.8257, 0.0533, 0.5518], ["O", 0.9273, 0.3741, 0.759], ["O", 0.0632, 0.3176, 0.8707], ["O", 0.0718, 0.6635, 0.5472], ["O", 0.6051, 0.1489, 0.9815], ["O", 0.2894, 0.4623, 0.7061], ["O", 0.5843, 0.7019, 0.7817], ["O", 0.7079, 0.6927, 0.7092], ["O", 0.9761, 0.7456, 0.8382], ["O", 0.1652, 0.6863, 0.6121], ["Ti", 0.9493, 0.9029, 0.6477], ["O", 0.1977, 0.6595, 0.6976], ["Nb", 0.0386, 0.3797, 0.4842], ["Nb", 0.1189, 0.8159, 0.7268], ["O", 0.9901, 0.3171, 0.9591], ["Nb", 0.9955, 0.4284, 0.6591], ["O", 0.3496, 0.3691, 0.5917], ["Ti", 0.6577, 0.8663, 0.6044], ["O", 0.4563, 0.5144, 0.9185], ["O", 0.9711, 0.764, 0.4848], ["O", 0.7061, 0.1166, 0.6725], ["O", 0.545, 0.9499, 0.5849], ["O", 0.9509, 0.9522, 0.5364], ["Nb", 0.364, 0.9176, 0.6815], ["O", 0.6371, 0.5997, 0.5248], ["O", 0.9647, 0.5497, 0.618], ["O", 0.9219, 0.0578, 0.6454], ["Ti", 0.6273, 0.0959, 0.4919], ["O", 0.2622, 0.9141, 0.72], ["Nb", 0.2449, 0.6004, 0.6498], ["O", 0.2427, 0.4406, 0.9469], ["O", 0.5459, 0.2358, 0.5989], ["O", 0.0958, 0.9157, 0.9415], ["O", 0.0337, 0.0041, 0.4595], ["O", 0.174, 0.2241, 0.7249], ["Ti", 0.5699, 0.6383, 0.4788], ["Ti", 0.6675, 0.3377, 0.6036], ["O", 0.9843, 0.7041, 0.7245], ["O", 0.1143, 0.7019, 0.973], ["O", 0.2157, 0.7386, 0.7638], ["O", 0.9073, 0.8921, 0.981], ["O", 0.5045, 0.268, 0.8302], ["O", 0.2468, 0.8594, 0.5745], ["Ti", 0.9852, 0.0223, 0.9501], ["O", 0.6712, 0.1016, 0.5478], ["Nb", 0.4132, 0.3683, 0.7985], ["Nb", 0.7207, 0.4303, 0.9072], ["O", 0.6569, 0.8905, 0.6549], ["O", 0.7312, 0.6986, 0.8386], ["Ti", 0.1488, 0.2455, 0.835], ["O", 0.0275, 0.8513, 0.6041], ["Nb", 0.3737, 0.2461, 0.6237], ["O", 0.8385, 0.8699, 0.7815], ["O", 0.5108, 0.8537, 0.7115], ["O", 0.7787, 0.4203, 0.5722], ["Ti", 0.3369, 0.498, 0.4881], ["Ti", 0.5116, 0.0967, 0.5678], ["O", 0.1612, 0.2914, 0.4695], ["Nb", 0.2855, 0.0443, 0.8942], ["O", 0.8592, 0.9024, 0.4315], ["O", 0.1168, 0.5395, 0.762], ["O", 0.1378, 0.6561, 0.4359], ["O", 0.4237, 0.0679, 0.8719], ["O", 0.0681, 0.227, 0.7916], ["O", 0.8439, 0.6617, 0.5651], ["O", 0.3813, 0.5546, 0.6307], ["O", 0.5326, 0.4829, 0.8038], ["O", 0.9211, 0.2779, 0.6851], ["O", 0.4299, 0.3298, 0.9796], ["Ti", 0.5611, 0.7185, 0.7315], ["Ti", 0.9032, 0.3201, 0.5704], ["O", 0.8764, 0.5946, 0.779], ["O", 0.5069, 0.7389, 0.9496], ["Ti", 0.4371, 0.6654, 0.9122], ["O", 0.0647, 0.4049, 0.707], ["O", 0.2619, 0.9846, 0.645], ["O", 0.812, 0.0731, 0.9528], ["O", 0.7084, 0.9906, 0.7338], ["O", 0.647, 0.7564, 0.463], ["O", 0.4271, 0.6411, 0.7273], ["O", 0.2777, 0.324, 0.824], ["O", 0.367, 0.265, 0.8979], ["O", 0.5786, 0.4803, 0.5908], ["O", 0.4845, 0.1084, 0.5186], ["O", 0.3706, 0.1168, 0.5939], ["O", 0.4892, 0.6794, 0.8615], ["O", 0.3442, 0.6292, 0.5603], ["O", 0.002, 0.3851, 0.536], ["O", 0.4214, 0.4517, 0.5264], ["Nb", 0.0166, 0.2477, 0.7405], ["Nb", 0.952, 0.2941, 0.9084], ["Ti", 0.2261, 0.7218, 0.5529], ["O", 0.0669, 0.1035, 0.9865], ["O", 0.6186, 0.1104, 0.8988], ["O", 0.9023, 0.5381, 0.6894], ["O", 0.4051, 0.6347, 0.4732], ["O", 0.0339, 0.9171, 0.7501], ["O", 0.1837, 0.5088, 0.4969], ["O", 0.9269, 0.1154, 0.7393], ["Nb", 0.9759, 0.5222, 0.7436], ["O", 0.3734, 0.4149, 0.4428], ["Ti", 0.861, 0.9659, 0.7418], ["O", 0.9919, 0.5272, 0.4639], ["O", 0.8801, 0.746, 0.6418], ["O", 0.2883, 0.6786, 0.9237], ["O", 0.9194, 0.3129, 0.4594]]}, "structure_after_r2scan": {"lattice_angstrom": [[11.782, 0.0, 0.0], [0.0, 11.782, 0.0], [0.0, 0.0, 35.231]], "sites_fractional": [["Ga", 0.9925, 0.9746, 0.4061], ["In", 0.2698, 0.2771, 0.4201], ["Ga", 0.037, 0.5502, 0.4117], ["In", 0.3032, 0.7392, 0.4351], ["Ga", 0.4807, 0.9684, 0.4174], ["In", 0.7812, 0.2571, 0.4292], ["Ga", 0.5007, 0.4726, 0.4102], ["In", 0.7482, 0.7732, 0.4148], ["As", 0.1182, 0.3834, 0.3774], ["As", 0.3845, 0.1274, 0.3803], ["As", 0.1326, 0.8542, 0.3777], ["As", 0.3941, 0.6236, 0.3771], ["As", 0.6305, 0.3487, 0.3772], ["As", 0.8885, 0.132, 0.3776], ["As", 0.6064, 0.8743, 0.371], ["As", 0.883, 0.6367, 0.3762], ["Ga", 0.0022, 0.2541, 0.3345], ["In", 0.247, 0.9994, 0.337], ["Ga", 0.0059, 0.7565, 0.3338], ["In", 0.2542, 0.5052, 0.3347], ["Ga", 0.4994, 0.2433, 0.3349], ["In", 0.7514, 0.0047, 0.3351], ["Ga", 0.4983, 0.7455, 0.3325], ["In", 0.7487, 0.4969, 0.3364], ["As", 0.1151, 0.125, 0.2926], ["As", 0.385, 0.375, 0.2926], ["As", 0.1151, 0.625, 0.2926], ["As", 0.385, 0.875, 0.2926], ["As", 0.6151, 0.125, 0.2926], ["As", 0.885, 0.375, 0.2926], ["As", 0.6151, 0.625, 0.2926], ["As", 0.885, 0.875, 0.2926], ["Ga", 0.0, 0.0, 0.2508], ["In", 0.25, 0.25, 0.2508], ["Ga", 0.0, 0.5, 0.2508], ["In", 0.25, 0.75, 0.2508], ["Ga", 0.5, 0.0, 0.2508], ["In", 0.75, 0.25, 0.2508], ["Ga", 0.5, 0.5, 0.2508], ["In", 0.75, 0.75, 0.2508], ["As", 0.1151, 0.375, 0.209], ["As", 0.385, 0.125, 0.209], ["As", 0.1151, 0.875, 0.209], ["As", 0.385, 0.625, 0.209], ["As", 0.6151, 0.375, 0.209], ["As", 0.885, 0.125, 0.209], ["As", 0.6151, 0.875, 0.209], ["As", 0.885, 0.625, 0.209], ["Ga", 0.0, 0.25, 0.1672], ["In", 0.25, 0.0, 0.1672], ["Ga", 0.0, 0.75, 0.1672], ["In", 0.25, 0.5, 0.1672], ["Ga", 0.5, 0.25, 0.1672], ["In", 0.75, 0.0, 0.1672], ["Ga", 0.5, 0.75, 0.1672], ["In", 0.75, 0.5, 0.1672], ["As", 0.1151, 0.125, 0.1254], ["As", 0.385, 0.375, 0.1254], ["As", 0.1151, 0.625, 0.1254], ["As", 0.385, 0.875, 0.1254], ["As", 0.6151, 0.125, 0.1254], ["As", 0.885, 0.375, 0.1254], ["As", 0.6151, 0.625, 0.1254], ["As", 0.885, 0.875, 0.1254], ["Ga", 0.9996, 0.0025, 0.085], ["In", 0.2492, 0.2539, 0.0831], ["Ga", 0.9976, 0.5012, 0.0824], ["In", 0.2518, 0.748, 0.0828], ["Ga", 0.5016, 0.9956, 0.084], ["In", 0.7486, 0.2529, 0.0859], ["Ga", 0.494, 0.5049, 0.0834], ["In", 0.75, 0.7439, 0.0805], ["As", 0.1174, 0.3835, 0.0392], ["As", 0.3799, 0.1149, 0.0443], ["As", 0.1209, 0.8852, 0.0452], ["As", 0.3729, 0.6183, 0.0364], ["As", 0.6174, 0.382, 0.0456], ["As", 0.8802, 0.1267, 0.0453], ["As", 0.6057, 0.8702, 0.0373], ["As", 0.8871, 0.6197, 0.0351], ["Ga", 0.0136, 0.2345, 0.0041], ["In", 0.2406, 0.0112, 0.9965], ["Ga", 0.008, 0.7701, 0.0012], ["In", 0.2055, 0.5374, 0.9901], ["Ga", 0.5187, 0.23, 0.0128], ["In", 0.7748, 0.9737, 0.004], ["Ga", 0.4592, 0.7688, 0.9968], ["In", 0.7532, 0.4735, 0.996], ["Ti", 0.5203, 0.1916, 0.8784], ["Ti", 0.6348, 0.9668, 0.6904], ["Nb", 0.9869, 0.6607, 0.5924], ["O", 0.4145, 0.2786, 0.7511], ["O", 0.3415, 0.4879, 0.7849], ["O", 0.8002, 0.9213, 0.5889], ["O", 0.592, 0.0163, 0.4493], ["O", 0.3395, 0.758, 0.65], ["O", 0.9982, 0.1151, 0.9119], ["O", 0.3687, 0.8936, 0.4402], ["O", 0.8862, 0.8535, 0.6958], ["Nb", 0.7063, 0.1741, 0.9403], ["Nb", 0.3192, 0.2856, 0.7028], ["O", 0.9809, 0.2967, 0.6165], ["Nb", 0.3906, 0.3691, 0.934], ["Ti", 0.2135, 0.8346, 0.6229], ["O", 0.7389, 0.3189, 0.6468], ["O", 0.2553, 0.2364, 0.653], ["O", 0.8957, 0.4327, 0.902], ["O", 0.7595, 0.3215, 0.9619], ["Ti", 0.435, 0.4749, 0.576], ["O", 0.2826, 0.8745, 0.8982], ["O", 0.1026, 0.8425, 0.6706], ["Nb", 0.2942, 0.5752, 0.7454], ["O", 0.5954, 0.3027, 0.9118], ["Nb", 0.6073, 0.5948, 0.8299], ["O", 0.7947, 0.9983, 0.4976], ["O", 0.7994, 0.1832, 0.5965], ["O", 0.8097, 0.2433, 0.8972], ["O", 0.2257, 0.728, 0.4982], ["O", 0.6118, 0.5247, 0.4431], ["O", 0.6879, 0.2181, 0.4759], ["O", 0.71, 0.5291, 0.9421], ["O", 0.488, 0.0151, 0.6785], ["O", 0.3238, 0.8448, 0.9788], ["Nb", 0.8423, 0.1686, 0.6503], ["O", 0.1617, 0.4498, 0.6428], ["Nb", 0.8758, 0.7088, 0.8079], ["O", 0.1953, 0.0958, 0.8582], ["Ti", 0.7091, 0.5636, 0.5683], ["O", 0.2921, 0.0781, 0.9439], ["O", 0.929, 0.168, 0.5422], ["O", 0.4531, 0.2567, 0.6726], ["Ti", 0.8682, 0.6875, 0.6921], ["O", 0.6589, 0.6897, 0.5928], ["Nb", 0.9389, 0.9118, 0.4823], ["Ti", 0.0919, 0.6456, 0.4865], ["Ti", 0.2252, 0.7941, 0.942], ["O", 0.6785, 0.4832, 0.863], ["Nb", 0.837, 0.0387, 0.5511], ["O", 0.9424, 0.3494, 0.7585], ["O", 0.076, 0.3031, 0.8685], ["O", 0.084, 0.6474, 0.5458], ["O", 0.6149, 0.1428, 0.9834], ["O", 0.3064, 0.4409, 0.7045], ["O", 0.6001, 0.6827, 0.781], ["O", 0.7247, 0.6684, 0.709], ["O", 0.9897, 0.7238, 0.8373], ["O", 0.1769, 0.662, 0.6121], ["Ti", 0.9656, 0.8795, 0.6467], ["O", 0.2129, 0.6369, 0.6964], ["Nb", 0.0517, 0.37, 0.4837], ["Nb", 0.1362, 0.7914, 0.7259], ["O", 0.0076, 0.3056, 0.9574], ["Nb", 0.0108, 0.404, 0.658], ["O", 0.3624, 0.3448, 0.5904], ["Ti", 0.6706, 0.8441, 0.6027], ["O", 0.47, 0.5018, 0.9204], ["O", 0.9815, 0.756, 0.4829], ["O", 0.7231, 0.0943, 0.6714], ["O", 0.557, 0.9258, 0.5835], ["O", 0.9608, 0.9408, 0.535], ["Nb", 0.3831, 0.8895, 0.6803], ["O", 0.6509, 0.5782, 0.5235], ["O", 0.9802, 0.525, 0.6174], ["O", 0.9369, 0.0345, 0.6436], ["Ti", 0.638, 0.0848, 0.491], ["O", 0.2813, 0.8854, 0.7186], ["Nb", 0.2593, 0.5746, 0.6486], ["O", 0.2519, 0.4293, 0.9453], ["O", 0.5593, 0.2116, 0.5984], ["O", 0.1091, 0.907, 0.9437], ["O", 0.0425, 0.9994, 0.458], ["O", 0.1905, 0.2028, 0.7241], ["Ti", 0.5835, 0.6265, 0.4782], ["Ti", 0.6817, 0.313, 0.6018], ["O", 0.9995, 0.6824, 0.7241], ["O", 0.122, 0.6918, 0.9725], ["O", 0.2305, 0.7142, 0.7631], ["O", 0.9143, 0.8818, 0.9797], ["O", 0.5215, 0.2483, 0.83], ["O", 0.2609, 0.8356, 0.5739], ["Ti", 0.9937, 0.0114, 0.9501], ["O", 0.6807, 0.0824, 0.547], ["Nb", 0.4304, 0.3453, 0.7983], ["Nb", 0.7376, 0.416, 0.9074], ["O", 0.6739, 0.8684, 0.6534], ["O", 0.7461, 0.6796, 0.8377], ["Ti", 0.1631, 0.2274, 0.8343], ["O", 0.0413, 0.8286, 0.603], ["Nb", 0.3873, 0.2228, 0.6228], ["O", 0.8566, 0.8485, 0.7805], ["O", 0.5294, 0.83, 0.7106], ["O", 0.791, 0.3969, 0.5704], ["Ti", 0.3485, 0.488, 0.4877], ["Ti", 0.5232, 0.0742, 0.5667], ["O", 0.1692, 0.2775, 0.4686], ["Nb", 0.2972, 0.0301, 0.8944], ["O", 0.8666, 0.8968, 0.4306], ["O", 0.1312, 0.5167, 0.7602], ["O", 0.1451, 0.6479, 0.4349], ["O", 0.4366, 0.0535, 0.8731], ["O", 0.0839, 0.2049, 0.7906], ["O", 0.8585, 0.6365, 0.565], ["O", 0.3943, 0.532, 0.6285], ["O", 0.543, 0.4654, 0.8045], ["O", 0.9366, 0.2554, 0.684], ["O", 0.4353, 0.3182, 0.9801], ["Ti", 0.5778, 0.6945, 0.7311], ["Ti", 0.9198, 0.3028, 0.5685], ["O", 0.8916, 0.5707, 0.7785], ["O", 0.5174, 0.7267, 0.9505], ["Ti", 0.4498, 0.6522, 0.9132], ["O", 0.0801, 0.3813, 0.706], ["O", 0.281, 0.9581, 0.6442], ["O", 0.8238, 0.0673, 0.9543], ["O", 0.7252, 0.9674, 0.7328], ["O", 0.6575, 0.7481, 0.4641], ["O", 0.4429, 0.6186, 0.7261], ["O", 0.2945, 0.3031, 0.8235], ["O", 0.3803, 0.2532, 0.8975], ["O", 0.5914, 0.4559, 0.5888], ["O", 0.4942, 0.0923, 0.5181], ["O", 0.3829, 0.0939, 0.5932], ["O", 0.5038, 0.6616, 0.8619], ["O", 0.3516, 0.6024, 0.5577], ["O", 0.0176, 0.3737, 0.5361], ["O", 0.4347, 0.4292, 0.5246], ["Nb", 0.0331, 0.2249, 0.7397], ["Nb", 0.9671, 0.2795, 0.9076], ["Ti", 0.2383, 0.7013, 0.5503], ["O", 0.0712, 0.0941, 0.9862], ["O", 0.6303, 0.0976, 0.9011], ["O", 0.9191, 0.5159, 0.6891], ["O", 0.4198, 0.6242, 0.4741], ["O", 0.052, 0.8952, 0.7481], ["O", 0.1945, 0.4945, 0.4947], ["O", 0.943, 0.0925, 0.7377], ["Nb", 0.9896, 0.4978, 0.7429], ["O", 0.3807, 0.4099, 0.4418], ["Ti", 0.877, 0.9441, 0.741], ["O", 0.0004, 0.5197, 0.464], ["O", 0.8972, 0.7225, 0.6409], ["O", 0.3014, 0.6653, 0.9249], ["O", 0.9283, 0.3078, 0.4598]]}, "definitions": "The barrier for holes is the channel's valence edge less the insulator's, and that for electrons is the insulator's conduction edge less the channel's. By our own rule, the glass's valence edge passes over one filled level for every 20 anions, which in oxides usually puts it 0.2 to 0.7 eV under the highest, and with nitrogen can put it further. Its conduction edge passes over up to as many empty levels that are spread over fewer than ten atoms.", "run_times": ["r²SCAN and HSE06 on the channel's crystal in our DFT code (8 atoms): 279 s on 16 vCPUs (AMD EPYC).", "melt, quench and vibrations of the glass with PET-MAD, 6 runs (104 atoms): 1,582 to 1,771 s each on 4 vCPUs (AMD EPYC).", "r²SCAN relaxation of the glass in our DFT code, 6 runs (104 atoms): 267 to 966 s each on 16 vCPUs (AMD EPYC, Intel Xeon).", "levels of the glass in our DFT code, once with HSE06 and twice with dielectric-dependent PBE0, 6 runs (104 atoms): 393 to 732 s each on 16 vCPUs (AMD EPYC, Intel Xeon).", "melt and quench of the insulator on the channel with PET-MAD, 10 runs (243 atoms): 1,373 to 2,457 s each on 16 vCPUs (AMD EPYC).", "r²SCAN relaxation of the stack in our DFT code, 10 runs (243 atoms): 289 to 676 s each on 16 vCPUs (AMD EPYC, Intel Xeon)."]}